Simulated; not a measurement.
{"formula": "SrN2Br2", "space_group": "C2/m", "property": "band gap", "method": {"name": "HSE06, without phonons or spin–orbit coupling, but for the values that name the coupling", "program": "dft"}, "notes": ["HSE06's band edges were sought on its k-mesh, at points where the ground state's bands lie at or near their edges, and where its own levels pointed to a narrower gap. So a place that symmetry doesn't fix is usually taken from those bands, and is only rough.", "Coordinates of k are in the reciprocal axes of the conventional cell."], "caution": "The crystal's structure or ground state is in some doubt; see the notes after the results.", "structure": {"cell": {"a": 7.852, "b": 4.553, "c": 9.161, "beta": 99.6}, "sites": [["Sr", "2a", 0, 0, 0], ["N", "4i", 0.0469, 0, 0.4621], ["Br", "4i", 0.3671, 0, 0.1725]], "relaxed_in": "r²SCAN+rVV10", "starting_structure": "a calculated one from the Alexandria database"}, "values": {"band_gap_eV": 6.34, "gap_type": "indirect", "valence_top_at": "near k = (0.37, 0, −0.2)", "conduction_bottom_at": "Γ", "least_direct_gap_eV": 6.41, "least_direct_gap_at": "Γ", "band_gap_with_spin_orbit_eV": 6.26}, "ground_state": {"method": "r²SCAN+rVV10", "program": "dft", "energy_above_hull_meV_per_atom": 49, "band_gap_eV": 5.48, "magnetic_order": "none"}, "notes_on_the_results": {"notes": ["The gap with spin–orbit coupling is HSE06's, less the 0.08 eV that the coupling takes from the gap in r²SCAN on this structure.", "The remaining notes are on the crystal's structure and ground state.", "Started from a learned potential's guess instead, DFT relaxes the crystal into another form, with space group P-3m1 and 29.05 Å³ per atom, which is 6 meV per atom lower, and which the energy above the hull doesn't count."], "on_the_method": {"known_error": "In our tests on 19 halides to which it gave over 6 eV, HSE06 was 2 eV narrower than the measured gap on average."}}, "run_times": {"this_property": ["HSE06 single point with band energies (5 atoms, 32 k-points, bands at 2 k-points): 9 s on 16 vCPUs (Intel Xeon).", "r²SCAN single point, 2 runs (5 atoms): 4 s (50 k-points) and 8 s (256 k-points) on 4 vCPUs (Intel Xeon).", "r²SCAN single point with band energies, 2 runs (5 atoms, 50 k-points): 9 s (bands at 24 k-points) and 17 s (bands at 122 k-points) on 4 vCPUs (Intel Xeon).", "r²SCAN+SOC single point with band energies (5 atoms, 50 k-points, with a search for the band edges over many further k-points): 5 s on 16 vCPUs (Intel Xeon).", "Together these used 6.3 vCPU-minutes.", "Of these, the runs added for a study of the band edges with spin–orbit coupling (methods run: r²SCAN, r²SCAN+SOC) used 3.9 vCPU-minutes.", "A calculation may also rest on runs that weren't added for it."]}}